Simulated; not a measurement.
{"formula": "YScTa2Ge2", "space_group": "P4mm", "property": "magnetic moments under pressure", "method": {"name": "r²SCAN, from cells of slightly less and more volume with the shape and atoms relaxed, at 0 K", "program": "dft", "known_error": "In our tests of r²SCAN on three strongly magnetic metals, the net moment's fall with pressure was within 12% of the measured one in two of them, but three times too small in YFe₂, and in 29 crystals whose d ln m/d ln V was 1 or more, another meta-GGA found no magnetic order in half, and typically differed by a factor of two in the rest."}, "notes": ["The values leave out spin–orbit coupling.", "The remaining notes are on the crystal's structure and ground state.", "r²SCAN can give a metal moments that are too large, or that the real one lacks, and can choose the wrong order."], "structure": {"cell": {"a": 3.959, "c": 7.686}, "sites": [["Y", "1a", 0, 0, 0], ["Sc", "1b", 0.5, 0.5, 0.2971], ["Ta", "2c", 0.5, 0, 0.6381], ["Ge", "1a", 0, 0, 0.3877], ["Ge", "1b", 0.5, 0.5, 0.8889]], "relaxed_in": "r²SCAN", "starting_structure": "a calculated one from the Open Quantum Materials Database"}, "values": {"log_moment_slope_with_log_volume": 0.39, "hydrostatic_bulk_modulus_GPa": 117}, "ground_state": {"method": "r²SCAN", "program": "dft", "energy_above_hull_meV_per_atom": 27, "magnetic_order": "ferromagnetic"}, "notes_on_the_results": {"notes": ["With 2% less and more volume (steps of 0.02 in ln V), and the shape and atoms relaxed, in the same magnetic order, the pressure changes by +2.46 and −2.24 GPa, which is a bulk modulus of 117 GPa. Each 1% of volume changes a by 0.31% and c by 0.39%.", "The integral of the spin density's size, which is 0.25 μB per atom, changes by −0.97% when squeezed and by +0.60% when stretched, so d ln m/d ln V is 0.39. The net moment changes by −0.013 and +0.008 μB per formula unit."]}, "run_times": {"this_property": ["r²SCAN relaxation in a fixed cell, 5 runs (6 atoms, 810 k-points, spin-polarised): from 15 s (4 steps) to 25 s (3 steps) on 16 vCPUs, summing to 94 s."]}}